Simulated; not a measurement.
{"property": "formation energy and charge levels of a defect in a 2D semiconductor or insulator", "host": "monolayer WSe₂ (2H)", "formula": "WSe2", "defect": "an adatom of La", "symbol": "La_ad", "series": ["Adatoms on monolayer WSe₂, with what is put in changing", "Monolayers with La as an adatom, with the host changing"], "method": "Plane-wave PAW DFT in our DFT code, on a free-standing monolayer that repeats only in its plane, with no symmetry and no vibrations. r²SCAN+rVV10 made 88 rough relaxations in a cell of 48 sites at one k-point, from different sites, remade bonds, random moves and net spins, and from the lowest neutral shapes among 120 relaxations in a learned potential. The search had no starts from the learned potential PET-MAD. In 3,051 other cases its starts gave a neutral form over 0.1 eV (4% of a typical gap) below the other first starts' in 1.0%, and such a form of another defect in 2.4%. That test covered only neutral states. r²SCAN+rVV10 relaxed the lowest few at each charge in the main cell of 108 sites at Γ, and HSE06, which has no dispersion here, relaxed the lowest few of those, and each charge's shape at the next. r²SCAN+rVV10 also tried HSE06's lowest. rev-vdW-DF2 relaxed only r²SCAN+rVV10's lowest, or failing that HSE06's. Each of these three functionals has its own lattice, which is held. Forces were brought under 0.025 eV/Å. The charges from −2 to +2 were tried. The screened hybrid is a single point on HSE06's structure. It is r²SCAN with a share of exact exchange that follows the sheet's calculated screening, from 6% at short range to 100% at long range. Spin–orbit coupling is only in the values that name it, which are single points with any moment along the normal. Each listed charge's lowest state in the main cell was tested by our DFT code's search for lower electronic states. A charged cell is corrected to a lone defect by our own form of the dielectric-slab correction (after Komsa and others, Phys. Rev. X 4, 031044), with r²SCAN+rVV10's static polarisabilities and the far atoms' potentials. The large cell has 243 sites.", "lab_check_and_known_error": "This kind missed its lab check for levels, sites and ionisation energies, and passed it for the type of doping. The levels were measured by tunnelling in Mo and W dichalcogenides on substrates, while these sheets are free, and are themselves uncertain by 0.1 to 0.35 eV. With spin–orbit shifts added, HSE06's one-electron levels missed 21 measured depths by 0.30 eV on average (14% of the gap, against a mark of 10%), mostly by being shallower, and ordered 87% of clearly different pairs rightly. Its charge transition levels missed 12 by 0.29 eV (15%), the screened hybrid's by 0.27 (14%), and both ordered only 55% rightly. HSE06 had the measured type of doping in 24 of 26 cases, and the site, shape or spin in 10 of 14, some of them measured on thicker crystals, and two hosts' ionisation energies missed by 3% on average. Before doubtful measurements were set aside those were 25 of 29, 10 of 15 and, for three hosts, 6%. No formation energy was checked against a measurement. In r²SCAN+rVV10, and mostly in Mo and W dichalcogenides, a cell about twice as large moved formation energies and levels by 0.02 eV on average (under 1% of the mean energy or gap), though a shallow carrier's can move by 0.2. In that functional VASP repeated 49 formation energies to 0.02 eV on average (0.7% of their mean size), and 99 levels to under 0.01 eV (0.3% of the gap). In 59 cases from across this kind, a search with three times the starts found an HSE06 state that was over 0.1 eV lower (4% of a typical gap) at 10 of 195 charges, by up to 0.85 eV, though at none in a Mo or W dichalcogenide.", "definitions": "A defect counts as named while its guests stay near their sites and no other atom leaves its own by most of a bond. Other defects of the same atoms, such as swaps, weren't searched in full. Charge transition levels are thermodynamic, between the lowest shapes and spins found at each charge, and include the weakly screened energy of charging a sheet in vacuum. Of the band gaps, only the screened hybrid's and G₀W₀'s have that energy too, so a level just beyond another method's edge (a negative depth) can be inside a free sheet's gap. The screened hybrid's depths can be a few tenths of an eV too large, as its gap is mostly wider than G₀W₀'s and lacks spin–orbit coupling. A substrate or a dielectric would narrow the gap, and make donors and acceptors shallower. A carrier spreads over the cell if its mean weight on the outer half of the atoms is over 60% of that on all. A charge that is only such a carrier isn't counted, and a method that doesn't hold a charge has no value for its levels. A defect that is positive at mid-gap acts as a donor, and one that is negative as an acceptor, while a neutral one may still be a deep trap. There two charges are given where a level lies within 0.1 eV, and a neutral defect's spread carrier counts as given up. The screening length is 2π times the in-plane polarisability. One-electron levels are Kohn–Sham eigenvalues above that method's valence band, aligned by the far atoms with no charge correction. They're among the ten bands on either side of the last filled one, less those that spread over the cell. Without spin or spin–orbit coupling each holds two electrons. HSE06's solid reservoirs have r²SCAN+rVV10's cells, which are scaled to its own minimum unless they hold layers, chains or molecules. In a limit that is rich in one of the host's elements, the monolayer sets the other's, and no further compound is considered. A method in which the monolayer is unstable against its elements has no such limits. Heights count from the bent sheet, and nearest atoms are in Å from the defect's middle, with z along the normal. Moments are Hirshfeld's. A small v is a vacancy.", "notes": ["In HSE06 and r²SCAN+rVV10 neutral La_ad is metastable, since the same atoms are lower as another defect, which is described at the end. No barrier between them was calculated, and no other neutral value is of that form.", "La_ad(-1) is counted, in r²SCAN+rVV10 and the runs that start from it, with a net spin of 0 μB.", "In HSE06 the level to the charge -2 lies well inside the conduction band, and isn't listed.", "The charge +3 wasn't tried, and may be stable too."], "host_values": {"lattice_constants_Å": {"HSE06": [3.287], "r²SCAN+rVV10": [3.299], "rev-vdW-DF2": [3.304]}, "bonds_in_HSE06_Å": {"W–Se": [2.52]}, "band_gap_eV": {"HSE06": 2.08, "screened hybrid": 2.58, "r²SCAN+rVV10": 1.7, "rev-vdW-DF2": 1.6, "r²SCAN+rVV10 with spin–orbit coupling": 1.41, "G₀W₀ from r²SCAN, on HSE06's structure": 2.35}, "valence_band_from_the_vacuum_eV": {"HSE06": -5.47, "screened hybrid": -5.77, "r²SCAN+rVV10": -5.34, "rev-vdW-DF2": -5.31, "r²SCAN+rVV10 with spin–orbit coupling": -5.09}, "static_screening_length_in_r²SCAN+rVV10_Å": 44.1, "formation_energy_eV_per_formula_unit": {"HSE06": -1.94, "r²SCAN+rVV10": -1.62, "rev-vdW-DF2": -1.48}}, "formation_energy_when_neutral_eV": {"caution": "Some of these results are doubtful; see the notes after them.", "from double-hcp La": {"HSE06": 2.31, "r²SCAN+rVV10": 2.13, "rev-vdW-DF2": 2.24, "r²SCAN+rVV10 in the large cell": 2.15}, "notes_on_the_results": {"caution": ["At the charge 0 the same atoms were 0.3 eV lower as another defect, in HSE06, which isn't counted."]}}, "energy_released_as_the_free_neutral_atom_joins_the_sheet_eV": {"HSE06": 1.59, "r²SCAN+rVV10": 2.09, "rev-vdW-DF2": 2.13, "r²SCAN+rVV10 in the large cell": 2.07}, "charge_with_the_Fermi_level_at_mid_gap": {"HSE06": "+1", "screened hybrid": "+1", "r²SCAN+rVV10": "+1", "rev-vdW-DF2": "+1"}, "charges_stable_within_the_gap": {"HSE06": [2, 1, 0], "screened hybrid": [2, 1, 0]}, "charge_transition_levels": [{"transition": "(+2/+1)", "from_the_vacuum_eV": {"HSE06": -5.31, "screened hybrid": -5.36, "r²SCAN+rVV10": -5.39, "rev-vdW-DF2": -5.46, "r²SCAN+rVV10 with spin–orbit coupling": -5.38, "r²SCAN+rVV10 in the large cell": -5.35}, "above_the_valence_band_eV": {"HSE06": 0.16, "screened hybrid": 0.41, "r²SCAN+rVV10": -0.04, "rev-vdW-DF2": -0.15, "r²SCAN+rVV10 with spin–orbit coupling": -0.29, "r²SCAN+rVV10 in the large cell": -0.01}, "below_the_conduction_band_eV": {"HSE06": 1.91, "screened hybrid": 2.17, "r²SCAN+rVV10": 1.75, "rev-vdW-DF2": 1.75, "r²SCAN+rVV10 with spin–orbit coupling": 1.7, "r²SCAN+rVV10 in the large cell": 1.71}}, {"transition": "(+1/0)", "caution": "Some of these results are doubtful; see the notes after them.", "from_the_vacuum_eV": {"HSE06": -3.94, "screened hybrid": -4.0, "r²SCAN+rVV10": -4.11, "rev-vdW-DF2": -4.33, "r²SCAN+rVV10 with spin–orbit coupling": -4.13, "r²SCAN+rVV10 in the large cell": -4.05}, "above_the_valence_band_eV": {"HSE06": 1.53, "screened hybrid": 1.76, "r²SCAN+rVV10": 1.24, "rev-vdW-DF2": 0.98, "r²SCAN+rVV10 with spin–orbit coupling": 0.96, "r²SCAN+rVV10 in the large cell": 1.29}, "below_the_conduction_band_eV": {"HSE06": 0.54, "screened hybrid": 0.81, "r²SCAN+rVV10": 0.47, "rev-vdW-DF2": 0.62, "r²SCAN+rVV10 with spin–orbit coupling": 0.45, "r²SCAN+rVV10 in the large cell": 0.41}, "notes_on_the_results": {"caution": ["At the charge 0 the same atoms were 0.3 eV lower as another defect, in HSE06, which isn't counted."]}}, {"transition": "(0/-1)", "caution": "Some of these results are doubtful; see the notes after them.", "from_the_vacuum_eV": {"HSE06": -3.03, "screened hybrid": -3.1, "r²SCAN+rVV10": -3.17, "rev-vdW-DF2": -3.38, "r²SCAN+rVV10 with spin–orbit coupling": -3.2, "r²SCAN+rVV10 in the large cell": -3.21}, "above_the_valence_band_eV": {"HSE06": 2.45, "screened hybrid": 2.67, "r²SCAN+rVV10": 2.18, "rev-vdW-DF2": 1.93, "r²SCAN+rVV10 with spin–orbit coupling": 1.89, "r²SCAN+rVV10 in the large cell": 2.14}, "below_the_conduction_band_eV": {"HSE06": -0.37, "screened hybrid": -0.09, "r²SCAN+rVV10": -0.48, "rev-vdW-DF2": -0.33, "r²SCAN+rVV10 with spin–orbit coupling": -0.48, "r²SCAN+rVV10 in the large cell": -0.43}, "notes_on_the_results": {"caution": ["In HSE06 electrons reach far into the cell's vacuum, so that state may not be bound. At the charge -1, r²SCAN+rVV10 has another shape or spin than HSE06, and rev-vdW-DF2 starts from that. At the charge -1 the carrier is lower when spread over the cell in r²SCAN+rVV10, where a higher state that holds it is counted. At the charge 0 the same atoms were 0.3 eV lower as another defect, in HSE06, which isn't counted."]}}], "agreement_of_the_methods": "HSE06, r²SCAN+rVV10 and rev-vdW-DF2 agree on the sign of the formation energy from the elements, and span 0.18 eV, or 8% of the largest. HSE06, screened hybrid, r²SCAN+rVV10 and rev-vdW-DF2 agree on its charge at mid-gap. From the vacuum, the 4 functionals' (+2/+1) levels span 0.15 eV, or 7% of HSE06's gap. From the vacuum, the 4 functionals' (+1/0) levels span 0.39 eV, or 19% of HSE06's gap. From the vacuum, the 4 functionals' (0/-1) levels span 0.35 eV, or 17% of HSE06's gap.", "states": [{"charge": 2, "method": "HSE06", "net_spin_μB": 1, "structure": "One La lies 2.10 Å beyond the sheet's outer plane of atoms, in line with a site of W along the normal, with 3 Se at 2.86 and 2.89 (×2) Å and 1 W at 3.71 Å.", "largest_moments_μB": ["La 0.75", "Se 0.05"], "Bader_charges_e": ["La +1.52"], "one_electron_levels_in_the_gap_eV": {"HSE06": ["0.36: up, filled, 64% on La, 21% on Se, 16% on W", "1.41: up, empty, 50% on La, 27% on Se, 23% on W", "1.74: up, empty, 34% on Se, 33% on La, 33% on W", "1.92: up, empty, 41% on W, 37% on Se, 22% on La", "1.95: up, empty, 44% on W, 40% on Se, 16% on La", "1.58: down, empty, 44% on La, 30% on Se, 27% on W", "1.82: down, empty, 36% on W, 35% on Se, 28% on La", "1.88: down, empty, 63% on W, 28% on Se, 9% on La", "1.99 (×2): down, empty, 48% on W, 40% on Se, 11% on La", "2.03: down, empty, 59% on W, 32% on Se, 9% on La"], "r²SCAN+rVV10 with spin–orbit coupling": ["0.22: filled", "0.75 (×2): empty", "0.79 (×2): empty", "0.83 (×2): empty", "0.95 (×2): empty", "1.04 (×3): empty", "1.09 (×2): empty", "1.17 (×3): empty", "1.26: empty", "1.30 (×2): empty", "1.33: empty"]}, "charge_correction_eV": 3.77, "nearest_atoms": ["La 0.00 0.00 3.81", "Se -1.69 -0.98 1.72", "Se 0.01 1.98 1.71", "Se 1.73 -0.98 1.71", "W 0.02 0.01 0.10"]}, {"charge": 1, "method": "HSE06", "net_spin_μB": 2, "structure": "One La lies 2.12 Å beyond the sheet's outer plane of atoms, in line with a site of W along the normal, with 3 Se at 2.87 Å and 1 W at 3.75 Å.", "largest_moments_μB": ["La 1.18", "Se 0.08", "Se 0.08", "Se 0.08", "W 0.08", "W 0.08", "W 0.08"], "Bader_charges_e": ["La +1.23"], "one_electron_levels_in_the_gap_eV": {"HSE06": ["1.12 (×2): up, filled, 53% on La, 26% on Se, 21% on W", "1.97: up, empty, 58% on W, 30% on Se, 12% on La"], "r²SCAN+rVV10 with spin–orbit coupling": ["0.78 (×2): filled", "1.31: empty", "1.37: empty", "1.40: empty"]}, "charge_correction_eV": 1.05, "nearest_atoms": ["La 0.00 0.00 3.80", "Se 0.00 1.95 1.69", "Se 1.69 -0.98 1.69", "Se -1.69 -0.98 1.69", "W 0.00 0.00 0.05"]}, {"charge": 0, "method": "HSE06", "net_spin_μB": 3, "structure": "One La lies 2.12 Å beyond the sheet's outer plane of atoms, in line with a site of W along the normal, with 3 Se at 2.87 Å and 1 W at 3.72 Å.", "largest_moments_μB": ["La 1.34", "W 0.19", "W 0.11", "W 0.11", "W 0.11", "W 0.11", "W 0.11"], "Bader_charges_e": ["La +1.07"], "one_electron_levels_in_the_gap_eV": {"HSE06": ["1.28 (×2): up, filled, 50% on La, 27% on Se, 22% on W", "1.76: up, filled, 48% on W, 32% on Se, 21% on La"], "r²SCAN+rVV10 with spin–orbit coupling": ["0.87 (×2): filled", "1.25: filled", "1.40: empty"]}, "nearest_atoms": ["La 0.00 0.00 3.81", "Se 0.00 1.96 1.71", "Se 1.70 -0.98 1.71", "Se -1.70 -0.98 1.71", "W 0.00 0.00 0.09"], "next_states_found": [{"higher_by_eV": {"HSE06": 0.09}, "net_spin_μB": 1, "structure": "One La lies 2.08 Å beyond the sheet's outer plane of atoms, in line with a site of W along the normal, with 3 Se at 2.84 Å and 1 W at 3.70 Å."}]}, {"charge": -1, "method": "HSE06", "net_spin_μB": 2, "structure": "One La lies 2.14 Å beyond the sheet's outer plane of atoms, in line with a site of W along the normal, with 3 Se at 2.89 Å and 1 W at 3.76 Å.", "largest_moments_μB": ["La 1.53", "W -0.30", "W -0.30", "W 0.15", "W 0.14", "W 0.14", "W 0.13"], "Bader_charges_e": ["La +0.85"], "one_electron_levels_in_the_gap_eV": {"HSE06": ["1.42: up, filled, 44% on La, 30% on Se, 26% on W", "1.49: up, filled, 47% on La, 28% on Se, 25% on W", "1.71: up, filled, 51% on La, 25% on W, 23% on Se", "1.58: down, filled, 63% on W, 35% on Se"], "r²SCAN+rVV10 with spin–orbit coupling": ["0.98 (×2): filled", "1.10 (×2): filled", "1.29 (×2): empty"]}, "charge_correction_eV": 0.71, "nearest_atoms": ["La 0.00 0.00 3.82", "Se 1.68 -1.03 1.71", "Se -1.68 -1.03 1.71", "Se 0.00 1.92 1.66", "W 0.00 -0.07 0.06"], "next_states_found": [{"higher_by_eV": {"HSE06": 0.07}, "net_spin_μB": 0, "structure": "One La lies 2.04 Å beyond the sheet's outer plane of atoms, in line with a site of W along the normal, with 3 Se at 2.78 Å and 1 W at 3.64 Å."}, {"higher_by_eV": {"HSE06": 0.41}, "net_spin_μB": 4, "structure": "One La lies 2.28 Å beyond the sheet's outer plane of atoms, in a hollow, with 3 Se at 2.98 (×2) and 2.99 Å."}]}], "lowest_neutral_shapes_of_the_search": [{"method": "r²SCAN+rVV10, roughly, in the small cell", "above_the_lowest_eV": 0.0, "net_spin_μB": 3, "structure": "One La lies 2.16 Å beyond the sheet's outer plane of atoms, in line with a site of W along the normal, with 3 Se at 2.90 Å and 1 W at 3.78 Å."}, {"method": "r²SCAN+rVV10, roughly, in the small cell", "above_the_lowest_eV": 0.42, "net_spin_μB": 3, "structure": "One La lies 2.26 Å beyond the sheet's outer plane of atoms, in a hollow, with 3 Se at 2.95 Å and 3 W at 4.38 and 4.42 (×2) Å."}], "the_same_neutral_atoms_as_another_defect": {"lower_by_eV": {"HSE06": 0.31, "r²SCAN+rVV10": 0.1}, "method": "HSE06", "net_spin_μB": 1, "structure": "One Se lies 4.02 Å beyond the sheet's outer plane of atoms, leaning from its nearest atom, with 1 La at 2.51 Å. One La lies 2.42 Å beyond the sheet's outer plane of atoms, with 4 Se at 2.51, 3.05 (×2) and 3.30 Å and 1 W at 4.08 Å. A site of Se is empty, and around it W–W is 3.01 (×2) and 3.21 Å, against 3.29 Å in the perfect sheet."}, "run_times": ["r²SCAN+rVV10 single point in our DFT code (48 atoms): 18 s on 4 vCPUs (AMD EPYC).", "r²SCAN+rVV10 rough relaxations of the search, up to eight in turn, in our DFT code, 17 runs (49 atoms): 225 to 13,966 s each on 4 vCPUs (AMD EPYC 9755).", "relaxations with a learned potential, and not DFT (49 atoms): 3 s on one shared H100.", "r²SCAN+rVV10 single point in our DFT code, 7 runs (108 to 109 atoms): 36 to 304 s each on 16 vCPUs (AMD EPYC, AMD EPYC 9755, Intel Xeon 6975P-C).", "r²SCAN+rVV10 relaxation in our DFT code, 16 runs (109 atoms): 214 to 991 s each on 16 vCPUs (AMD EPYC 9755, Intel Xeon 6975P-C, Intel Xeon Platinum 8488C).", "HSE06 single point in our DFT code (108 atoms): 14 s on one H200.", "HSE06 relaxation in our DFT code, 14 runs (109 atoms): 16 to 83 s each on one H100.", "r²SCAN+rVV10 search for a lower electronic state in our DFT code, 6 runs (109 atoms): 521 to 2,899 s each on 16 vCPUs (AMD EPYC 9755).", "HSE06 search for a lower electronic state in our DFT code, 7 runs (109 atoms): 41 to 445 s each on one H100.", "screened hybrid single point in our DFT code (108 atoms): 24 s on one H100.", "screened hybrid single point with a search for a lower electronic state in our DFT code, 5 runs (109 atoms): 110 to 160 s each on one H100.", "rev-vdW-DF2 single point in our DFT code (108 atoms): 27 s on 16 vCPUs (AMD EPYC).", "rev-vdW-DF2 relaxation with a search for a lower electronic state in our DFT code, 5 runs (109 atoms): 215 to 965 s each on 16 vCPUs (AMD EPYC 9755).", "r²SCAN+rVV10 spin–orbit single point in our DFT code (108 atoms): 14 s on one H100.", "r²SCAN+rVV10 spin–orbit single point with a search for a lower electronic state in our DFT code, 5 runs (109 atoms): 21 to 105 s each on one H100.", "r²SCAN+rVV10 single point in our DFT code (243 atoms): 13 s on one H200.", "r²SCAN+rVV10 relaxation in our DFT code, 5 runs (244 atoms): 20 to 46 s each on one H100."]}